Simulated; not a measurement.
{"series": "Interstitials at the 30° Shockley partial (C core) in 3C-SiC", "what_changes": "the defect", "about": "These values are gathered from the members' own records, and the series may have further members that aren't given here. A pair of members is compared in the methods that have both. The methods disagree on it if two put it in opposite orders, each by more than any stated margin, and it's otherwise too close to tell if one is within that margin. Signs are counted likewise. A percentage is null where the mean size is within the margin. Agreement between methods doesn't show that they're right.", "quantities": [{"quantity": "the binding energy at the best place found, with the Fermi level at mid-gap unless a note says otherwise, in eV (positive for attraction)", "methods_and_checks": ["Plane-wave PAW DFT, on periodic arrays of dislocations 1 to 4 nm apart. r²SCAN relaxed the structures, and the other methods are single points. This kind of calculation missed its small check against measurements. In Si, r²SCAN binds neutral O 44% and neutral B 90% more strongly than measured, and neutral Au 53% more weakly, though measurements average over sites. A weaker check of sites, mostly against images of nitride alloys, passed with 9 of 10: in eight cases in GaN, AlN and diamond (four from one experiment) r²SCAN puts the solute on the observed side of the core, as its size alone would, and in GaN it picks the dislocation that gathers more Al, but not the one that gathers more Mg. Binding energies in other hosts, and the charge levels, are unchecked."], "members": [{"member": "H", "note": "Its charge is 0 at the core and +1 in the perfect crystal. Its record lists doubts.", "r²SCAN": 2.36, "HSE06": 1.96, "dielectric-dependent r²SCAN hybrid": 2.34}, {"member": "He", "r²SCAN": 1.86, "HSE06": 1.82, "dielectric-dependent r²SCAN hybrid": 1.86}, {"member": "Li", "note": "Its charge is +1 at the core and +1 in the perfect crystal.", "r²SCAN": 0.51, "HSE06": 0.46, "dielectric-dependent r²SCAN hybrid": 0.47}, {"member": "B", "note": "Its charge is +1 at the core and +3 in the perfect crystal.", "r²SCAN": 5.18, "HSE06": 4.73, "dielectric-dependent r²SCAN hybrid": 5.15}, {"member": "C", "note": "Its charge is +1 at the core and +1 in the perfect crystal. Its record lists doubts.", "r²SCAN": 4.67, "HSE06": 4.65, "dielectric-dependent r²SCAN hybrid": 4.79}, {"member": "N", "note": "Its charge is +1 at the core and +1 in the perfect crystal. Its record lists doubts.", "r²SCAN": 4.32, "HSE06": 4.0, "dielectric-dependent r²SCAN hybrid": 4.29}, {"member": "O", "note": "Its charge is +2 at the core and 0 in the perfect crystal. Its record lists doubts.", "r²SCAN": 3.97, "HSE06": 4.08, "dielectric-dependent r²SCAN hybrid": 4.11}, {"member": "F", "note": "Its charge is −1 at the core and +1 in the perfect crystal.", "r²SCAN": 4.35, "HSE06": 3.92, "dielectric-dependent r²SCAN hybrid": 4.16}, {"member": "Na", "note": "Its charge is +1 at the core and +1 in the perfect crystal.", "r²SCAN": 4.49, "HSE06": 4.48, "dielectric-dependent r²SCAN hybrid": 4.5}, {"member": "Al", "note": "Its charge is +1 at the core and +3 in the perfect crystal.", "r²SCAN": 3.79, "HSE06": 3.36, "dielectric-dependent r²SCAN hybrid": 3.71}, {"member": "Si", "note": "Its charge is +2 at the core and +3 in the perfect crystal. Its record lists doubts.", "r²SCAN": 5.74, "HSE06": 5.55, "dielectric-dependent r²SCAN hybrid": 5.93}, {"member": "Ni", "note": "Its record lists doubts.", "r²SCAN": 1.79, "HSE06": 1.62, "dielectric-dependent r²SCAN hybrid": 1.82}], "agreement": {"margin": 0.03, "all methods": {"on_each_member's_sign": {"agree": 12, "disagree": 0}, "on_each_pair's_order": {"agree": 63, "disagree": 2, "too_close_to_tell": 1}}, "HSE06 against r²SCAN": {"on_each_member's_sign": {"agree": 12, "disagree": 0}, "on_each_pair's_order": {"agree": 63, "disagree": 2, "too_close_to_tell": 1}, "mean_difference": -0.2, "mean_absolute_difference_as_percent_of_the_mean_size": 6.1, "mean_absolute_difference_in_changes_between_members_as_percent_of_their_mean_size": 12.8}, "dielectric-dependent r²SCAN hybrid against r²SCAN": {"on_each_member's_sign": {"agree": 12, "disagree": 0}, "on_each_pair's_order": {"agree": 65, "disagree": 0, "too_close_to_tell": 1}, "mean_difference": 0.00833, "mean_absolute_difference_as_percent_of_the_mean_size": 2.0, "mean_absolute_difference_in_changes_between_members_as_percent_of_their_mean_size": 6.4}}}]}